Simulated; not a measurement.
{"material": "amorphous SiO₂/largely crystalline HfO₂ with an oxide layer of 50% Sm and 50% Te", "family": "dipole layers between amorphous silica and largely crystalline hafnia", "design": {"dopant": "Sm", "codopant": "Te", "share": 50}, "added_cations_1e14_per_cm2": {"Sm": 3.63, "Te": 3.63}, "method": "Learned potentials made this structure. NEP89 quenched the two films, and PET-MAD relaxed them, and then, with every mass set to 25 u, melted the middle of the stack at 5000 K, held it at 3200 K for 4.5 ps, cooled it to 1400 K in 9 ps and then to 100 K, and relaxed it. r²SCAN in our DFT code at 500 eV (PAW, Γ point, dipole correction) then relaxed it for up to 12 steps, towards 0.12 eV/Å. Atoms tagged 0 stayed where the potentials put them, and those tagged 2 moved as one body. The undoped stacks' and crystalline oxides' values were calculated beforehand in our DFT code, with the same PAW files. A threshold shift is the vacuum step of a blank, which is the same stack with a layer of HfO₂, less this stack's. The learned potential is poor for open 4f shells, so it melted Y in place of Sm, and only the DFT relaxation tells the two apart. There Sm is trivalent, with its 4f electrons held in the core, so their levels are left out of the gap.", "check_against_measurements": "This method missed its check: for six elements, differences between mean shifts were 0.32 V off, where 0.25 was allowed and predicting no change gives 0.44. That supports a large change's direction, and not its size. The other quantities are unchecked. No measured shift was compared for Sm. No measured shift was compared for Te.", "limits": "There is no silicon channel, gate metal or fixed charge, and the layer was put at the interface by hand. The potentials have no explicit long-range electrostatics. PET-MAD's energies favour large dipoles more than r²SCAN's do, so it probably exaggerates differences between layers. The slab's free faces can set its gap. The melt's height is fixed by an assumed volume for each oxide, which the added thickness mostly repeats.", "note": "This is one small glass. Its step scatters from glass to glass by 0.6 to 1.2 V, depending on the layer, so only the mean of many is a prediction. A state's shares are as our DFT code divides it among the atoms, and another division would give other shares.", "caution": "Some of these results are doubtful; see the notes after them.", "zero_of_the_shifts": "The blank only adds HfO₂ to HfO₂, which should shift nothing, yet its vacuum step lies 0.26 ± 0.05 V from that of the stack with no layer, for an unknown cause. So the zero of these shifts is unsure by about that much, and those from the blank were mostly more negative than the measured ones.", "threshold_shift_of_all_cells_V": {"mean": -0.492, "standard_error": 0.078, "cells": 128, "mean_from_the_stack_with_no_layer": -0.228}, "r2SCAN": {"vacuum_step_hafnia_less_silica_eV": -1.675, "slab_gap_eV": 2.267, "highest_filled_state_shares": {"O": 0.94, "Si": 0.05, "Hf": 0.0, "Te": 0.01, "Sm": 0.0}, "lowest_empty_state_shares": {"O": 0.41, "Si": 0.0, "Hf": 0.05, "Te": 0.53, "Sm": 0.0}, "threshold_shift_V": 0.115, "largest_force_left_eV_per_angstrom": 1.562, "dopants": {"Sm": {"effective_coordination_number": 5.33, "oxygen_bond_angstrom": 2.283, "share_of_its_oxygens_on_Si": 0.32, "share_of_its_oxygens_on_Hf": 0.64}, "Te": {"effective_coordination_number": 3.33, "oxygen_bond_angstrom": 1.931, "share_of_its_oxygens_on_Si": 0.09, "share_of_its_oxygens_on_Hf": 0.45}}, "Si_O_Si_bridges": 45, "oxygens_on_one_Si": 7, "O_O_bonds": 0}, "structure_from_the_learned_potentials": {"cell_angstrom": [10.5, 10.5, 30.0], "elements": "O O Si O O O O Si Si O O Si O O O Si O O Si Si Si O O Si O O O Si O O Si Si O O O O O Si Si O O O Si Si O O Si O O Si O O O O O O O O O Si O Si Si O O O O Si Si O O Si O Hf O Hf O Hf Hf O O Hf Hf O O O O Hf O O O O O O O Hf O Hf O Hf O Hf O O Hf O O Hf O O O Hf O Hf O O O O O Hf O O O Hf O O O O Hf Hf O Hf Hf Hf O O O Hf O O O O O Hf Te O Te O Sm O O O O Sm O O O O O O O Sm Te O Te Sm", "tags": "0111010001010011100100100000110011000100101011101110101000011010111101111122111211212222112221121111121221112222222211111211121212211212222112221111111111111111111111", "positions_angstrom": [[2.293, 9.936, 7.322], [7.092, 0.275, 10.665], [5.365, 7.868, 12.161], [2.559, 5.589, 10.737], [10.026, 10.475, 7.527], [5.878, 6.795, 15.804], [7.614, 9.796, 6.218], [3.198, 8.731, 6.728], [0.568, 2.601, 8.795], [4.241, 1.276, 12.463], [9.346, 1.275, 5.43], [3.84, 10.488, 11.541], [1.461, 1.271, 8.803], [9.196, 4.045, 5.562], [5.682, 3.411, 12.459], [6.614, 6.52, 9.867], [5.351, 7.273, 10.638], [6.15, 9.936, 8.374], [1.002, 10.329, 8.222], [6.986, 4.378, 12.213], [3.392, 6.002, 7.604], [3.493, 7.612, 7.881], [4.686, 4.816, 15.16], [0.441, 7.893, 5.928], [5.853, 1.203, 6.412], [0.282, 7.858, 7.569], [1.754, 5.787, 7.67], [6.083, 5.442, 6.87], [4.838, 6.782, 13.285], [4.462, 0.259, 10.097], [0.398, 6.431, 8.38], [9.341, 2.633, 6.351], [6.815, 5.186, 10.832], [3.747, 3.194, 10.642], [2.081, 8.043, 5.656], [0.166, 2.857, 7.253], [4.703, 9.292, 6.246], [2.937, 4.337, 9.825], [6.062, 10.117, 6.758], [10.09, 9.16, 5.346], [6.941, 5.262, 13.637], [6.029, 2.026, 8.873], [1.524, 4.135, 13.385], [9.2, 10.286, 6.122], [0.716, 9.494, 9.638], [1.57, 3.744, 9.27], [1.075, 9.311, 11.211], [9.614, 5.577, 7.784], [10.242, 9.83, 12.101], [4.209, 2.859, 12.125], [9.963, 2.728, 10.057], [6.267, 6.156, 8.312], [1.491, 5.643, 12.924], [4.55, 5.86, 6.403], [2.234, 10.393, 11.545], [10.116, 6.56, 5.416], [7.469, 5.895, 6.096], [5.995, 3.833, 6.873], [8.076, 2.392, 7.331], [5.985, 0.535, 9.56], [4.318, 9.122, 12.248], [9.087, 5.544, 6.207], [9.876, 3.634, 11.448], [3.85, 4.76, 8.574], [1.375, 7.837, 11.778], [8.369, 3.523, 12.117], [7.902, 7.454, 9.91], [1.127, 6.212, 11.341], [6.465, 2.39, 7.356], [0.474, 3.134, 12.618], [0.524, 6.803, 9.872], [5.649, 5.948, 14.419], [8.355, 2.217, 18.312], [10.001, 3.48, 19.294], [4.675, 0.539, 22.644], [8.167, 1.801, 24.223], [2.753, 6.634, 16.934], [1.16, 6.04, 20.607], [2.926, 3.378, 19.271], [6.413, 2.952, 24.652], [4.653, 2.313, 18.954], [8.21, 0.661, 20.558], [9.913, 4.387, 23.121], [9.804, 1.925, 20.554], [4.675, 5.789, 22.639], [9.92, 0.51, 24.597], [1.164, 0.544, 22.64], [4.669, 7.048, 24.22], [6.67, 3.873, 17.117], [7.972, 9.996, 18.941], [9.923, 8.202, 24.65], [8.171, 8.517, 22.837], [4.672, 8.516, 22.832], [6.432, 9.9, 21.038], [2.88, 9.4, 16.776], [4.668, 1.801, 24.223], [6.581, 1.924, 20.539], [4.658, 6.121, 20.525], [10.417, 6.925, 17.544], [6.392, 3.482, 19.289], [7.937, 7.396, 18.896], [1.165, 1.802, 24.222], [1.145, 9.911, 18.98], [1.164, 3.268, 22.83], [1.166, 7.052, 24.217], [2.977, 9.941, 20.935], [9.82, 4.034, 17.117], [4.54, 5.872, 17.089], [6.424, 0.511, 24.595], [4.667, 3.263, 22.828], [2.917, 5.759, 24.582], [9.92, 9.639, 23.124], [8.163, 5.794, 22.64], [2.916, 4.382, 23.118], [8.165, 3.268, 22.832], [1.159, 5.792, 22.637], [2.991, 4.062, 17.237], [2.954, 4.643, 20.927], [6.279, 4.666, 20.961], [6.422, 8.669, 19.374], [4.935, 7.344, 18.617], [2.917, 8.199, 24.648], [2.917, 1.913, 20.725], [4.658, 0.811, 20.502], [10.041, 4.628, 20.999], [6.418, 5.759, 24.596], [9.286, 8.214, 13.945], [6.417, 8.201, 24.654], [1.19, 5.379, 16.758], [6.423, 9.634, 23.126], [8.175, 0.544, 22.642], [1.185, 0.723, 20.47], [8.18, 6.15, 20.492], [6.416, 4.386, 23.123], [6.349, 7.224, 20.848], [9.915, 2.953, 24.65], [2.917, 0.51, 24.591], [8.169, 7.049, 24.224], [2.916, 2.951, 24.648], [10.03, 7.157, 20.458], [9.88, 9.918, 20.976], [1.17, 8.519, 22.826], [9.914, 5.76, 24.592], [2.92, 9.635, 23.123], [8.276, 3.036, 16.596], [4.779, 4.846, 18.916], [10.17, 9.844, 14.207], [2.826, 7.126, 20.303], [3.049, 8.803, 18.83], [1.204, 2.314, 18.958], [8.184, 4.583, 19.267], [1.514, 4.022, 15.034], [10.243, 5.177, 11.287], [8.221, 9.064, 11.188], [4.867, 10.007, 18.982], [6.813, 8.38, 12.577], [1.125, 4.898, 18.904], [3.006, 0.986, 15.1], [9.849, 9.137, 16.241], [3.081, 3.462, 13.179], [1.461, 9.195, 14.277], [3.45, 3.04, 15.409], [9.307, 7.282, 15.888], [0.17, 6.222, 15.172], [3.212, 9.647, 15.014], [9.805, 8.733, 18.851]]}, "structure_after_r2SCAN": {"cell_angstrom": [10.5, 10.5, 30.0], "elements": "O O Si O O O O Si Si O O Si O O O Si O O Si Si Si O O Si O O O Si O O Si Si O O O O O Si Si O O O Si Si O O Si O O Si O O O O O O O O O Si O Si Si O O O O Si Si O O Si O Hf O Hf O Hf Hf O O Hf Hf O O O O Hf O O O O O O O Hf O Hf O Hf O Hf O O Hf O O Hf O O O Hf O Hf O O O O O Hf O O O Hf O O O O Hf Hf O Hf Hf Hf O O O Hf O O O O O Hf Te O Te O Sm O O O O Sm O O O O O O O Sm Te O Te Sm", "tags": "0111010001010011100100100000110011000100101011101110101000011010111101111122111211212222112221121111121221112222222211111211121212211212222112221111111111111111111111", "positions_angstrom": [[2.293, 9.936, 7.322], [7.01, 0.35, 10.654], [5.842, 7.971, 12.165], [2.645, 5.473, 10.775], [10.026, 10.475, 7.527], [6.079, 6.421, 15.821], [7.614, 9.796, 6.218], [3.198, 8.731, 6.728], [0.568, 2.601, 8.795], [4.36, 1.267, 12.395], [9.346, 1.275, 5.43], [3.98, 10.409, 11.564], [1.461, 1.271, 8.803], [9.196, 4.045, 5.562], [5.796, 3.384, 12.18], [6.837, 6.519, 9.796], [5.699, 7.336, 10.669], [6.15, 9.936, 8.374], [1.002, 10.329, 8.222], [7.148, 4.303, 12.083], [3.392, 6.002, 7.604], [3.493, 7.612, 7.881], [4.807, 4.617, 14.895], [0.441, 7.893, 5.928], [5.853, 1.203, 6.412], [0.282, 7.858, 7.569], [1.754, 5.787, 7.67], [6.083, 5.442, 6.87], [5.303, 6.905, 13.309], [4.393, 0.218, 10.047], [0.398, 6.431, 8.38], [9.341, 2.633, 6.351], [7.1, 5.186, 10.737], [3.778, 3.043, 10.444], [2.081, 8.043, 5.656], [0.166, 2.857, 7.253], [4.703, 9.292, 6.246], [2.95, 4.267, 9.788], [6.062, 10.117, 6.758], [10.09, 9.16, 5.346], [7.105, 5.097, 13.534], [6.029, 2.026, 8.873], [1.662, 3.954, 13.295], [9.2, 10.286, 6.122], [0.744, 9.507, 9.686], [1.542, 3.759, 9.267], [1.171, 9.147, 11.253], [9.614, 5.577, 7.784], [10.272, 9.48, 12.089], [4.328, 2.811, 11.91], [9.959, 2.635, 10.02], [6.267, 6.156, 8.312], [1.562, 5.5, 12.953], [4.55, 5.86, 6.403], [2.384, 10.151, 11.691], [10.116, 6.56, 5.416], [7.469, 5.895, 6.096], [5.995, 3.833, 6.873], [8.076, 2.392, 7.331], [5.915, 0.552, 9.54], [4.759, 9.2, 12.275], [9.087, 5.544, 6.207], [9.973, 3.533, 11.416], [3.85, 4.76, 8.574], [1.572, 7.692, 11.814], [8.482, 3.383, 12.073], [8.132, 7.428, 9.614], [1.213, 6.1, 11.361], [6.465, 2.39, 7.356], [0.612, 2.987, 12.49], [0.61, 6.763, 9.884], [5.847, 5.785, 14.342], [8.554, 1.538, 18.317], [10.194, 2.889, 19.145], [4.869, 0.006, 22.406], [8.361, 1.267, 23.984], [2.808, 6.105, 16.841], [1.352, 5.497, 20.371], [3.128, 2.813, 19.044], [6.607, 2.418, 24.413], [4.855, 1.755, 18.735], [8.404, 0.124, 20.304], [10.107, 3.853, 22.882], [10.029, 1.382, 20.44], [4.868, 5.255, 22.4], [10.114, -0.023, 24.359], [1.358, 0.011, 22.401], [4.863, 6.515, 23.982], [6.928, 2.979, 16.811], [8.098, 9.444, 18.697], [10.116, 7.668, 24.411], [8.364, 7.983, 22.598], [4.866, 7.982, 22.593], [6.633, 9.359, 20.805], [3.313, 8.845, 16.334], [4.862, 1.268, 23.984], [6.756, 1.391, 20.354], [4.852, 5.577, 20.29], [10.555, 6.318, 17.19], [6.587, 2.901, 19.059], [8.062, 6.782, 18.634], [1.358, 1.268, 23.983], [1.304, 9.454, 18.667], [1.358, 2.735, 22.592], [1.36, 6.518, 23.978], [3.144, 9.396, 20.694], [10.049, 3.178, 16.963], [4.629, 5.387, 16.908], [6.618, -0.023, 24.356], [4.861, 2.729, 22.59], [3.11, 5.226, 24.344], [10.114, 9.105, 22.885], [8.357, 5.261, 22.401], [3.109, 3.848, 22.879], [8.358, 2.734, 22.594], [1.352, 5.258, 22.398], [3.246, 3.513, 17.003], [3.156, 4.082, 20.686], [6.493, 4.127, 20.714], [6.588, 8.117, 19.145], [5.089, 6.779, 18.441], [3.111, 7.665, 24.41], [3.124, 1.366, 20.502], [4.853, 0.254, 20.268], [10.21, 4.099, 20.782], [6.612, 5.226, 24.358], [9.507, 7.125, 13.809], [6.611, 7.667, 24.415], [1.329, 4.725, 16.58], [6.617, 9.101, 22.887], [8.369, 0.01, 22.403], [1.381, 0.17, 20.239], [8.354, 5.58, 20.237], [6.61, 3.852, 22.884], [6.536, 6.687, 20.636], [10.109, 2.419, 24.411], [3.111, -0.024, 24.352], [8.363, 6.515, 23.986], [3.11, 2.417, 24.41], [10.221, 6.579, 20.15], [10.059, 9.371, 20.723], [1.363, 7.985, 22.588], [10.108, 5.227, 24.354], [3.114, 9.101, 22.885], [8.556, 2.113, 16.502], [5.007, 4.294, 18.665], [9.632, 9.022, 14.127], [3.001, 6.561, 20.079], [3.2, 8.249, 18.47], [1.4, 1.758, 18.77], [8.379, 4.011, 18.994], [1.79, 3.541, 14.884], [10.34, 5.076, 11.258], [8.478, 9.269, 10.596], [5.067, 9.464, 18.748], [7.333, 8.5, 12.396], [1.296, 4.311, 18.684], [3.009, 0.472, 14.789], [9.314, 8.358, 16.045], [3.23, 3.414, 12.952], [1.001, 9.026, 14.664], [3.791, 2.508, 15.078], [9.207, 6.33, 15.699], [-0.048, 5.08, 15.05], [2.959, 9.145, 14.593], [9.948, 8.189, 18.491]]}, "notes_on_the_results": {"known_limit": "Where our DFT code holds a lanthanide's 4f shell in the core, it uses pslibrary's PAW files with an added f projector. That projector was set by agreement with VASP, so a repeat in VASP isn't wholly independent. "}, "run_times": ["melt and quench of 2 cells with the learned potential PET-MAD, 64 runs (166 atoms): 2,149 to 7,914 s each on 4 vCPUs (AMD EPYC, Intel Xeon).", "r²SCAN relaxation in our DFT code, 128 runs (166 atoms): 129 to 959 s each on 16 vCPUs (AMD EPYC, Intel Xeon).", "HSE06 single point in our DFT code, 4 runs (166 atoms): 522 to 1,186 s each on 16 vCPUs (AMD EPYC, Intel Xeon)."]}